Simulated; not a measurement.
{"formula": "Mo2Ru3Ga", "space_group": "P4/mmm", "property": "relaxed structure and formation energy", "method": {"name": "r²SCAN", "program": "dft", "known_error": "On alloys and other crystals with few anions or none in our tests, it missed measured formation enthalpies by 0.05 eV per atom and volumes by 1.5% on average. Its competing phases and elements may have used any of our builds. Put on one zero, their energies agreed within 0.13 meV per atom in nine of ten, but about one magnetic run in fifty ended in another state."}, "notes": ["A learned potential took the relaxation's first steps, and DFT finished it. No distortion of lower symmetry was looked for, except any that an order of spins or orbitals brings, so the crystal may be unstable against one.", "The hull is built from a list of measured and predicted phases of these elements, in the same method. Most of those were relaxed by a learned potential and then loosely by DFT, which in a few left the potential's cell as it was.", "In our tests the cohesive energies of 22 transition metals missed by 0.4 eV per atom on average, and a compound carries its elements' errors in proportion.", "The states at the Fermi level are averaged over about 0.1 eV.", "A label such as Ru1 counts that element's sites, in the structure's order.", "The formation energy is relative to bcc Mo, hcp Ru and α-Ga.", "Our list of phases has no other structure of this formula, so none was compared."], "values": {"formation_energy_eV_per_atom": -0.083, "energy_above_hull_meV_per_atom": 85, "cohesive_energy_eV_per_atom": 5.58, "band_gap_eV": 0.0, "states_at_fermi_level_per_eV_per_atom": 0.83, "unenhanced_sommerfeld_coefficient_mJ_per_K2_per_mol_of_atoms": 1.95, "density_g_per_cm3": 10.99, "volume_Å3_per_atom": 14.23, "magnetic_order": "none", "dimensions_of_bonding": 3, "is_polar": false, "nearest_neighbours_Å": {"Ru–Ga": 2.59, "Mo–Ru": 2.66}, "neighbours": {"Mo": "8 Ru (4 at 2.66 and 4 at 2.73 Å) and 4 Mo at 2.89 Å", "Ru1": "8 Mo at 2.73 Å and 4 Ru at 2.89 Å [cuboctahedron]", "Ru2": "4 Ga at 2.59 Å, 4 Mo at 2.66 Å and 5 Ru (4 at 2.89 and 1 at 3.20 Å)", "Ga": "8 Ru at 2.59 Å and 4 Ga at 2.89 Å"}, "shortest_distances_of_other_pairs_Å": {"Mo–Ga": 3.31}, "lowest_mixture_of_other_formulas": [{"formula": "MoRu4Ga3", "space_group": "I4/mmm", "share_of_atoms": 0.444, "formation_energy_eV_per_atom": -0.337, "structure_is_from": "Alexandria"}, {"formula": "MoRu3", "space_group": "P6_3/mmc", "share_of_atoms": 0.37, "formation_energy_eV_per_atom": -0.05, "structure_is_from": "the Materials Project"}, {"formula": "Mo", "share_of_atoms": 0.185}], "energy_above_that_mixture_meV_per_atom": 85}, "structure": {"cell": {"a": 2.887, "c": 10.241}, "sites": [["Mo", "2g", 0, 0, 0.1771], ["Ru", "1c", 0.5, 0.5, 0], ["Ru", "2h", 0.5, 0.5, 0.3439], ["Ga", "1b", 0, 0, 0.5]], "relaxed_in": "r²SCAN", "before_relaxation": {"source": "a calculated one from the Alexandria database", "space_group": "P4/mmm", "cell": {"a": 2.882, "c": 10.539}, "sites": [["Mo", "2g", 0, 0, 0.1766], ["Ru", "1c", 0.5, 0.5, 0], ["Ru", "2h", 0.5, 0.5, 0.3435], ["Ga", "1b", 0, 0, 0.5]]}}, "notes_on_the_results": {"notes": ["No lower state came from starting with parallel or opposed spins. The first, coarse run had moments, which died in the relaxation."]}, "run_times": {"relaxation_and_ground_state": ["The learned potential PET-MAD, first guess at the structure, which DFT may not use (6 atoms): 30 s on 4 vCPUs (Intel Xeon).", "r²SCAN single point, 11 runs: from 7 s (6 atoms, 392 k-points, light settings) to 36 s (12 atoms, 200 k-points, spin-polarised, light settings) on 4 vCPUs (Intel Xeon), summing to 3.2 min.", "r²SCAN relaxation, 3 runs (6 atoms, 5 steps): from 7 s (486 k-points, spin-polarised) to 26 s (1,014 k-points) on 16 vCPUs, summing to 41 s.", "r²SCAN single point with band energies (6 atoms, 512 k-points, bands at 256 k-points): 27 s on 4 vCPUs (Intel Xeon).", "Together these used 27 vCPU-minutes."]}}